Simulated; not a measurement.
{"series": "Core levels after adsorption of the compounds MH3 on bare monoclinic ZrO₂(-111)", "what_changes": "the central atom M", "about": "These values are gathered from the members' own records, and the series may have further members that aren't given here. A pair of members is compared in the methods that have both. The methods disagree on it if two put it in opposite orders, each by more than any stated margin, and it's otherwise too close to tell if one is within that margin. Signs are counted likewise. A percentage is null where the mean size is within the margin. Agreement between methods doesn't show that they're right.", "quantities": [{"quantity": "shift of the named atom's line from the free molecule's, in eV", "methods_and_checks": ["Plane-wave PAW DFT in VASP 6.6.1, as the difference of total energies with and without a core hole, corrected on a surface for the hole's periodic images. Each functional takes the same structure, which r²SCAN+rVV10 in our DFT code relaxed, mostly from a learned potential's proposal. Each element's binding energies are tied to one measured line, so the functionals' agreement on their size shows little, and it's their changes between members that test them. The runs have a frozen core, and on our test molecules r²SCAN's 2p shifts of Al, Si, P and S were on average 6 to 7% larger than all-electron PySCF's, by up to 0.6 eV, and some metals' were off by as large a share or more. A small shift whose initial- and final-state parts nearly cancel can be off by a larger one. A member with unlike atoms of an element gives the sort that its note names. Unless the quantity names an element, that atom can be of another element from one member to the next, as the one that binds comes first. Outside metals each face has its own zero, its vacuum level, so a change of binding energy between faces includes that of their potentials, and spectra wouldn't show it as it stands. Members can differ in their site and coverage, and their own records have the known errors."], "members": [{"member": "PH3", "note": "2p3/2 of P in PH3, bonded to 3 H, and to Zr of the surface; counted from free PH3's P bonded to 3 H; its sort is unchecked against measurements", "r²SCAN": -0.53, "HSE06": -0.45, "PBEsol": -0.59}, {"member": "AsH3", "note": "3d5/2 of As in AsH3, bonded to 3 H, and to Zr of the surface; counted from free AsH3's As bonded to 3 H; its sort is unchecked against measurements", "r²SCAN": -0.54, "HSE06": -0.48, "PBEsol": -0.6}], "agreement": {"margin": 0.1, "all methods": {"on_each_member's_sign": {"agree": 2, "disagree": 0}, "on_each_pair's_order": {"agree": 0, "disagree": 0, "too_close_to_tell": 1}}, "HSE06 against r²SCAN": {"on_each_member's_sign": {"agree": 2, "disagree": 0}, "on_each_pair's_order": {"agree": 0, "disagree": 0, "too_close_to_tell": 1}, "mean_difference": 0.07, "mean_absolute_difference_as_percent_of_the_mean_size": 13.1, "mean_absolute_difference_in_changes_between_members_as_percent_of_their_mean_size": null}, "PBEsol against r²SCAN": {"on_each_member's_sign": {"agree": 2, "disagree": 0}, "on_each_pair's_order": {"agree": 0, "disagree": 0, "too_close_to_tell": 1}, "mean_difference": -0.06, "mean_absolute_difference_as_percent_of_the_mean_size": 11.2, "mean_absolute_difference_in_changes_between_members_as_percent_of_their_mean_size": null}}}, {"quantity": "shift from the substrate's own line, of a surface atom that the species has changed, in eV", "methods_and_checks": ["Plane-wave PAW DFT in VASP 6.6.1, as the difference of total energies with and without a core hole, corrected on a surface for the hole's periodic images. Each functional takes the same structure, which r²SCAN+rVV10 in our DFT code relaxed, mostly from a learned potential's proposal. Each element's binding energies are tied to one measured line, so the functionals' agreement on their size shows little, and it's their changes between members that test them. The runs have a frozen core, and on our test molecules r²SCAN's 2p shifts of Al, Si, P and S were on average 6 to 7% larger than all-electron PySCF's, by up to 0.6 eV, and some metals' were off by as large a share or more. A small shift whose initial- and final-state parts nearly cancel can be off by a larger one. A member with unlike atoms of an element gives the sort that its note names. Unless the quantity names an element, that atom can be of another element from one member to the next, as the one that binds comes first. Outside metals each face has its own zero, its vacuum level, so a change of binding energy between faces includes that of their potentials, and spectra wouldn't show it as it stands. Members can differ in their site and coverage, and their own records have the known errors."], "members": [{"member": "PH3", "note": "3d5/2 of surface Zr bonded to 6 O, and to P of the species; its sort is unchecked against measurements", "r²SCAN": 0.12, "HSE06": 0.13, "PBEsol": 0.1}, {"member": "AsH3", "note": "3d5/2 of surface Zr bonded to 6 O, and to As of the species; its sort is unchecked against measurements", "r²SCAN": 0.13, "HSE06": 0.13, "PBEsol": 0.11}], "agreement": {"margin": 0.1, "all methods": {"on_each_member's_sign": {"agree": 1, "disagree": 0, "too_close_to_tell": 1}, "on_each_pair's_order": {"agree": 0, "disagree": 0, "too_close_to_tell": 1}}, "HSE06 against r²SCAN": {"on_each_member's_sign": {"agree": 2, "disagree": 0}, "on_each_pair's_order": {"agree": 0, "disagree": 0, "too_close_to_tell": 1}, "mean_difference": 0.005, "mean_absolute_difference_as_percent_of_the_mean_size": 4.0, "mean_absolute_difference_in_changes_between_members_as_percent_of_their_mean_size": null}, "PBEsol against r²SCAN": {"on_each_member's_sign": {"agree": 1, "disagree": 0, "too_close_to_tell": 1}, "on_each_pair's_order": {"agree": 0, "disagree": 0, "too_close_to_tell": 1}, "mean_difference": -0.02, "mean_absolute_difference_as_percent_of_the_mean_size": 16.0, "mean_absolute_difference_in_changes_between_members_as_percent_of_their_mean_size": null}}}]}